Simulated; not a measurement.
{"formula": "CsCoRhS3", "space_group": "P2_1/m", "property": "effective masses", "method": {"name": "r²SCAN without spin–orbit coupling or phonons, as the bare bands' conductivity masses, averaged over each edge's carriers at 300 K", "program": "The DFT code and BoltzTraP2 26.3.1"}, "notes": ["A carrier's mass is the harmonic mean over directions.", "The distance to the next band is the least at one k-point, among the states within 0.1 eV of the edge.", "The masses are averaged over magnetic domains.", "The moments are held in their order, which a real crystal may have lost at 300 K. Another order, even of nearly the same energy, can halve or double a heavy mass.", "The remaining notes are on the crystal's structure and ground state.", "A non-collinear magnetic order, of which none was calculated, may be lower.", "r²SCAN's large moments can open a gap in a chalcogenide or pnictide of Fe, Co or Ni that is really a metal, as FeSe is, though a real gap may also be over twice as wide.", "r²SCAN can choose the wrong magnetic order, or give one to a crystal that really has none."], "caution": "Some of these results are doubtful; see the notes after them.", "structure": {"cell": {"a": 8.637, "b": 3.689, "c": 9.593, "beta": 116.43}, "sites": [["Cs", "2e", 0.0144, 0.25, 0.2545], ["Co", "2e", 0.514, 0.25, 0.5975], ["Rh", "2e", 0.4792, 0.25, 0.1496], ["S", "2e", 0.3582, 0.25, 0.8759], ["S", "2e", 0.6536, 0.25, 0.4357], ["S", "2e", 0.7076, 0.25, 0.8488]], "relaxed_in": "r²SCAN", "starting_structure": "a calculated one from the Alexandria database"}, "values": {"electron_mass_mₑ": 4.5, "electron_masses_by_direction_mₑ": {"at 3° from c": 2.2, "along b": 6.2, "at 3° from the normal to the bc plane": 18}, "electron_density_of_states_mass_mₑ": 4.6, "effective_density_of_conduction_states_at_300_K_per_cm3": 2.5e+20, "distance_to_the_next_conduction_band_of_its_spin_eV": 0.03, "hole_mass_mₑ": 5.5, "hole_masses_by_direction_mₑ": {"at 9° from c": 3.3, "along b": 5.8, "at 9° from the normal to the bc plane": 15}, "hole_density_of_states_mass_mₑ": 8.0, "effective_density_of_valence_states_at_300_K_per_cm3": 5.7e+20, "distance_to_the_next_valence_band_of_its_spin_eV": 0.0}, "ground_state": {"method": "r²SCAN", "program": "dft", "energy_above_hull_meV_per_atom": 18, "magnetic_order": "antiferromagnetic"}, "notes_on_the_results": {"notes": ["The gap of these bands, 0.74 eV, is well under HSE06's, 2.05, but HSE06 can overstate the gaps of such compounds, so either may be the nearer.", "The magnetic cell is twice as large as the crystal's primitive cell. That folds the bands, so the next band can be the same one, brought from another wavevector.", "The remaining notes are on the crystal's structure and ground state.", "In its magnetic order, a distortion strains the crystal by up to 1.9% and shifts atoms by up to 0.07 Å, which is averaged out in the structure that is given."], "on_the_method": {"known_error": "We have no test on magnets or on bands as narrow as its electrons' and holes', whose masses depend strongly on the functional, and whose real carriers often hop as small polarons."}}, "run_times": {"this_property": ["r²SCAN single point with band energies, 6 runs (24 atoms, 72 k-points, spin-polarised): from 27 s (bands at 1 k-point) to 4.8 min (bands at 320 k-points) on 16 vCPUs, summing to 17 min.", "BoltzTraP2, band interpolation and Boltzmann transport (24 atoms, 20 bands, 581 irreducible k-points): 9 s on 4 vCPUs (Intel Xeon).", "Together these used 4.5 vCPU-hours."]}}